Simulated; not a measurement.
{"step": "Ru(EtCp)(dmpd)* → Ru(dmpd)* + (EtCp)*", "abbreviations": {"dmpd": "2,4-dimethylpentadienyl, C7H11", "EtCp": "ethylcyclopentadienyl, C7H9"}, "face": "Ru(10-15)", "about": "Part of a network of reactions for the thermal atomic layer deposition of Ru on itself. The slab was cut from the crystal at rev-vdW-DF2's lattice (a = 2.711, c = 4.276 Å), and is 7.2 Å thick, with its lowest 50% of atoms held. It has narrow (0001) terraces, between steps of both close-packed sorts. In rev-vdW-DF2's tests of this slab with Cl, CO and an adatom, a finer k-mesh than the energies' moved an energy of adsorption by up to 0.01 eV (0.6%), a wider cell (where the site was the same) by 0.01 eV (0.6%), and more held layers by 0.13 eV (7.0%), where the percentages are of those energies' mean size.", "method": "Plane-wave PAW DFT in our DFT code. rev-vdW-DF2 made the structures and vibrations, from starts that learned potentials proposed, and r²SCAN+rVV10, optB88-vdW and RPBE are single points on those structures. optB88-vdW is close kin to rev-vdW-DF2, so their agreement shows little, and RPBE has no dispersion, so it binds large fragments too weakly. A star marks what is adsorbed. Each fragment is alone in its cell on a clean face, where a film that grows is crowded and rough. Energies are electronic, with no zero-point energy unless they say so. The slab is Ru100, with its lowest 50 atoms held, in a cell of 1.69 nm² by 25 Å, with a dipole correction. Its k-mesh is 2×2 shifted for structures and 2×2 shifted for energies, which are extrapolated from a Gaussian smearing of 0.2 eV. Each energy had a search for lower electronic states. rev-vdW-DF2's also tested for a magnet, and the other methods have spin only where it found one. Wavenumbers are with the slab held still, so by the reduced mass the stretch of a bond to one of its atoms is too low, by up to about half where that atom is much the lighter. Reactants and products are each at their lowest found, and apart, from runs that aren't among those timed here. For a metal complex that any cycle doses, a whole silane, H2, O2, O3 and N2O, that is only among the forms in which it lands from the gas. Free molecules and solids were relaxed in rev-vdW-DF2 too, in cells and meshes of their own, and each method has one cutoff for them and the slab. Atoms count as bonded within 1.22 times the sum of their covalent radii plus 0.1 Å, and hollows of different stacking aren't told apart.", "search": "The learned potential PET-MAD began 32 scans, and refined the lowest. Another learned potential climbed from 32 copies of the lowest tops. DFT tried 4 of the lowest paths, and a lower one may exist. Moves between sites and conformers are taken to be faster than the step. One calculator jumped between all these structures, which is the likely cause of any warning on its trajectory's energy.", "known_errors": ["Against 15 barriers of small molecules on Ru, Rh, Ir and NiAl, derived from measurements (three are those of functionals that match molecular beams, one of them RPBE), the mean absolute error was 0.41 eV (46% of the mean size) in rev-vdW-DF2, 0.50 (55%) in r²SCAN+rVV10, 0.35 (39%) in optB88-vdW and 0.16 (18%) in RPBE. On average rev-vdW-DF2 put the 7 from the gas 0.56 eV (77%) too low, the 5 splittings on the surface 0.29 eV (31%) too low and the 3 recombinations 0.28 eV (22%) too high. In rev-vdW-DF2, 29 differences between them of over 0.2 eV (0.87 on average) were 58% off, and 86% had the right sign. So rev-vdW-DF2 missed our pass mark (0.2 eV and 25%, with differences under 50% off and 85% right in sign). RPBE met it. Trends between faces are barely tested. No measured case had a halogen, a precursor or a large ligand, or was on Mo or a silicide.", "In all 26 whole reactions that were checked against tabulated enthalpies (of metal halides, carbonyls and RuO₄), all four methods put the way from the gaseous precursor to the film too far uphill, by a mean 1.6 to 1.9 eV a molecule (47% to 57% of the mean size). Their spread doesn't show this error, and how it's shared among the steps is unknown.", "A random 162 steps were searched again on PET-MAD alone, about three times as hard and from another seed. In rev-vdW-DF2 its top was over 0.1 eV lower (about 14% of a typical barrier) in 24, and that much higher in 11. Only 10 of the lower ones were converged saddles that lead to the products, and those were at most 0.5 eV lower.", "As a test of the program alone, VASP made r²SCAN+rVV10 single points on the same structures for 1099 steps of smaller fragments without spin. Its barriers differed from our DFT code's by a mean 0.004 eV (0.6% of their mean size), and by at most 0.03."], "outcome": "The top is a saddle that was converged on DFT's forces, with a negative curvature along its mode. DFT relaxations from its two sides gave the structures before and after it. Those could stop at 0.05 eV/Å, so either may be a shelf and no true minimum. It's the highest point of a path of several stages, not all of which DFT followed. The Ru–C distance is already 2.60 Å in the minimum before this saddle, which is past what counts as a bond. ", "reaction_energy_eV": {"r²SCAN+rVV10": -1.94, "optB88-vdW": -1.67, "RPBE": -1.4, "signs": "agree"}, "in_rev-vdW-DF2": {"apart": {"Ru(EtCp)(dmpd)*": "Ru to 3 Ru; C to 1 Ru (×4)", "Ru(dmpd)*": "Ru to 5 Ru; C to 1 Ru (×3); C to 2 Ru", "(EtCp)*": "C to 1 Ru (×4); C to 2 Ru"}, "along_the_path": {"before": {"eV_against_the_top_on_the_structures_mesh": -0.17, "parting_Ru1–C30_Å": 2.6, "bonded": "Ru to 5 Ru; C to 1 Ru (×7); C to 2 Ru"}, "top": {"eV_against_the_top_on_the_structures_mesh": 0.0, "parting_Ru1–C30_Å": 2.51, "bonded": "Ru to 5 Ru; C to 1 Ru (×9)"}, "after": {"eV_against_the_top_on_the_structures_mesh": -0.34, "parting_Ru1–C30_Å": 2.93, "bonded": "Ru to 5 Ru; C to 1 Ru (×7)"}}, "at_the_top": {"bonds_to_the_slab_Å": {"Ru1–Ru(s)": [2.53, 2.56, 2.59, 2.65, 2.76], "C2–Ru(s)": [2.15], "C5–Ru(s)": [2.43], "C10–Ru(s)": [2.23], "C13–Ru(s)": [2.34], "C27–Ru(s)": [2.49], "C28–Ru(s)": [2.18], "C30–Ru(s)": [2.18], "C32–Ru(s)": [2.28], "C34–Ru(s)": [2.19]}, "own_bonds_Å": {"C2–C5": 1.44, "C5–C6": 1.52, "C5–C10": 1.47, "Ru1–C12": 2.1, "C10–C12": 1.49, "Ru1–C13": 2.47, "C12–C13": 1.47, "C12–C16": 1.52, "C20–C24": 1.52, "C24–C27": 1.5, "C27–C28": 1.47, "Ru1–C30": 2.51, "C28–C30": 1.46, "C30–C32": 1.48, "C27–C34": 1.43, "C32–C34": 1.44}, "bader_charge_e": -0.67, "bader_charges_e": {"Ru1": 0.24, "C2": -0.17, "C5": -0.09, "C6": 0.03, "C10": -0.14, "C12": -0.1, "C13": -0.2, "C16": 0.02, "C20": 0.02, "C24": 0.06, "C27": -0.07, "C28": -0.13, "C30": -0.16, "C32": -0.11, "C34": -0.12}, "work_function_eV": {"clean": 4.87, "with_it": 3.97}, "d_band_centre_of_the_bonded_atoms_when_clean_eV": -1.45, "largest_move_of_a_slab_atom_Å": 0.14}}, "notes": ["Whatever has over nine atoms other than H is in a wider cell than the rest. Each energy is taken against its own cell's clean slab.", "In rev-vdW-DF2 the top lies below the reactants or the products, so the barrier is only the rise to the higher of those."], "run_times": ["a search for a fragment's poses with the learned potential PET-MAD (135 atoms): 2,777 s on 16 vCPUs (AMD EPYC).", "a search for a step's saddles with the learned potential PET-MAD (135 atoms): 2,717 s on 16 vCPUs (AMD EPYC).", "rev-vdW-DF2 search for a saddle and its ends in our DFT code, with the learned potential PET-MAD choosing the steps, 4 runs (135 atoms): 586 to 5,269 s each on 16 vCPUs (AMD EPYC, Intel Xeon).", "rev-vdW-DF2 relaxation of a slab in our DFT code (100 atoms): 60 s on 16 vCPUs (AMD EPYC).", "rev-vdW-DF2 single point on a slab in our DFT code, with a search for lower electronic states, 3 runs (100 to 135 atoms): 44 to 722 s each on 16 vCPUs (AMD EPYC).", "r²SCAN+rVV10 single point on a slab in our DFT code, with a search for lower electronic states, 2 runs (100 to 135 atoms): 226 to 465 s each on 16 vCPUs (AMD EPYC).", "optB88-vdW single point on a slab in our DFT code, with a search for lower electronic states, 2 runs (100 to 135 atoms): 54 to 144 s each on 16 vCPUs (AMD EPYC, Intel Xeon).", "RPBE single point on a slab in our DFT code, with a search for lower electronic states, 2 runs (100 to 135 atoms): 59 to 73 s each on 16 vCPUs (AMD EPYC, Intel Xeon).", "searches for saddles and their ends with a learned potential, and not DFT (135 atoms): 38 s on one shared H100.", "rev-vdW-DF2 force constants of an adsorbate by finite differences in our DFT code, 6 runs (135 atoms): 1,434 to 4,030 s each on 16 vCPUs (AMD EPYC, Intel Xeon)."]}